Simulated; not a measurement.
{"formula": "BaAuPuTe3", "space_group": "Cmcm", "property": "electric field gradients and quadrupole couplings", "method": {"name": "r²SCAN+rVV10", "program": "dft", "known_error": "These runs use the DFT code's usual PAW data, as the ground state did."}, "notes": ["The gradients are for atoms at rest. Vzz is the tensor's principal value of largest size. A coupling is the size of eQVzz/h, for the isotope's tabulated quadrupole moment Q (Stone, IAEA, INDC(NDS)-0833, 2021). A site's number counts its element's sites in the structure's order.", "Spin–orbit coupling is left out, which can move the gradients at and beside Au, Pu and Te. In our tests it moved some heavy elements' by next to nothing, and Bi's in Bi₂Se₃ by over half.", "The gradients are those of the magnetic state, whose order, uneven filling of the orbitals or slight distortion can give a site a gradient or an asymmetry that the structure's symmetry forbids. Where it makes a site's atoms differ, the largest is given. An NQR line leaves out the hyperfine field of that order, which would split it.", "The remaining notes are on the crystal's structure and ground state.", "A partly filled 5f shell has several states in r²SCAN, and a calculation can end in one that is up to 0.1 eV per atom above the lowest, with another gap and another ranking of the magnetic orders.", "Without spin–orbit coupling, a narrow gap in r²SCAN+rVV10 of a compound of Sb, Te, Hg or Tl can be too wide as well as too narrow.", "r²SCAN+rVV10 can choose the wrong magnetic order, or give one to a crystal that really has none."], "caution": "The crystal's structure or ground state is in some doubt; see the notes after the results.", "values": {"sites": {"Ba": {"Vzz_1e21_V_per_m2": -2.17, "asymmetry": 0.01, "isotope": "137Ba", "quadrupole_coupling_size_MHz": 12.4, "highest_NQR_line_MHz": 6.2}, "Au": {"Vzz_1e21_V_per_m2": -6.2, "asymmetry": 0.78, "Vzz_axis": "along c", "isotope": "197Au", "quadrupole_coupling_size_MHz": 81.9, "highest_NQR_line_MHz": 44.9}, "Pu": {"Vzz_1e21_V_per_m2": null}, "Te1": {"Vzz_1e21_V_per_m2": -21.9, "asymmetry": 0.68}, "Te2": {"Vzz_1e21_V_per_m2": 27.3, "asymmetry": 0.08}}}, "structure": {"cell": {"a": 4.484, "b": 15.072, "c": 11.474}, "sites": [["Ba", "4c", 0, 0.2437, 0.25], ["Au", "4c", 0, 0.535, 0.25], ["Pu", "4a", 0, 0, 0], ["Te", "4c", 0, 0.9202, 0.25], ["Te", "8f", 0, 0.3584, 0.5545]], "relaxed_in": "r²SCAN+rVV10", "starting_structure": "a calculated one from the Alexandria database"}, "ground_state": {"method": "r²SCAN+rVV10", "program": "dft", "energy_above_hull_meV_per_atom": 0, "magnetic_order": "ferromagnetic", "kind_of_order_is_decided_in_this_method": false}, "notes_on_the_results": {"notes": ["In 10²¹ V/m², Vzz comes out as +11.8 (asymmetry 0.49) at Pu. That isn't given as a value, since the f shell may be partly filled, and this calculation can't be relied on for which of its orbitals are filled.", "By Löwdin's projections in the DFT code, Au's d orbitals hold 9.74 electrons, and dxy + dx²−y² − (dxz + dyz)/2 − dz² is +0.02, with z along the axis of Vzz. These counts move charge from anions to cations, so they compare only between sites with like neighbours, and to about 0.03 electron. A positive imbalance makes Vzz more positive, but uneven p orbitals, which aren't counted, often outweigh it.", "The gradient at Au is less sure than the known error says. Those of linear gold(I) were 11 to 38% too small, and those of square-planar gold(III) up to 1.9 mm/s off, most of all where the measured one is near zero.", "The remaining notes are on the crystal's structure and ground state.", "The ground state's moments on plutonium are the spins alone, without the orbital moments that spin–orbit coupling brings. The real moments on plutonium, and their order, may be quite different, or they may vanish.", "The magnetic order is undecided, since the lowest states are too close to rank with confidence.", "The gap depends on the order: in r²SCAN+rVV10 and on the same k-points, another state, with opposed spins and no net moment, has a gap that is 0.12 eV wider."]}, "run_times": {"this_property": ["r²SCAN+rVV10 single point with electric field gradients (12 atoms, 160 k-points, spin-polarised): 3.9 min on 4 vCPUs (Intel Xeon).", "r²SCAN+rVV10 single point (12 atoms, 160 k-points, spin-polarised): 65 s on 16 vCPUs (AMD EPYC).", "Together these used 33 vCPU-minutes."]}}